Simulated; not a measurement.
{"step": "SiBr2N(CH3)2* → N(CH3)2* + SiBr2*", "face": "Mo₃Si(110)", "about": "Part of a network of reactions for the thermal atomic layer deposition of Mo3Si on itself. The slab was cut from the crystal at rev-vdW-DF2's lattice (a = 4.891 Å), and is 6.7 Å thick, with its lowest 44% of atoms held and Si outermost. In rev-vdW-DF2 it had the lowest surface energy of 15 endings of 5 low-index faces that aren't polar, each in its smallest cell, at chemical potentials midway between those of the film's equilibria with its two neighbouring solids. In rev-vdW-DF2's tests of this slab with Cl, CO and an adatom, a finer k-mesh than the energies' moved an energy of adsorption by up to 0.008 eV (0.5%), a wider cell (where the site was the same) by 0.005 eV (0.3%), and more held layers by 0.05 eV (3.1%), where the percentages are of those energies' mean size.", "method": "Plane-wave PAW DFT in our DFT code. rev-vdW-DF2 made the structures and vibrations, from starts that learned potentials proposed, and r²SCAN+rVV10, optB88-vdW and RPBE are single points on those structures. optB88-vdW is close kin to rev-vdW-DF2, so their agreement shows little, and RPBE has no dispersion, so it binds large fragments too weakly. A star marks what is adsorbed. Each fragment is alone in its cell on a clean face, where a film that grows is crowded and rough. Energies are electronic, with no zero-point energy unless they say so. The slab is Mo48Si24, with its lowest 32 atoms held, in a cell of 1.35 nm² by 25 Å, with a dipole correction. Its k-mesh is 2×2 shifted for structures and 3×3 shifted for energies, which are extrapolated from a Gaussian smearing of 0.2 eV. Each energy had a search for lower electronic states. rev-vdW-DF2's also tested for a magnet, and the other methods have spin only where it found one. Wavenumbers are with the slab held still, so by the reduced mass the stretch of a bond to one of its atoms is too low, by up to about half where that atom is much the lighter. Reactants and products are each at their lowest found, and apart, from runs that aren't among those timed here. Atoms count as bonded within 1.22 times the sum of their covalent radii plus 0.1 Å, and hollows of different stacking aren't told apart.", "search": "The learned potential PET-MAD began 18 scans and 40 guesses with the bonds half made, and refined the lowest, which it also tried at 24 other places. Another learned potential climbed from 32 copies of the lowest tops. DFT tried 2 of the lowest paths, and a lower one may exist. Moves between sites and conformers are taken to be faster than the step. One calculator jumped between all these structures, which is the likely cause of any warning on its trajectory's energy.", "known_errors": ["Against 15 barriers of small molecules on Ru, Rh, Ir and NiAl, derived from measurements (three are those of functionals that match molecular beams, one of them RPBE), the mean absolute error was 0.41 eV (46% of the mean size) in rev-vdW-DF2, 0.50 (55%) in r²SCAN+rVV10, 0.35 (39%) in optB88-vdW and 0.16 (18%) in RPBE. On average rev-vdW-DF2 put the 7 from the gas 0.56 eV (77%) too low, the 5 splittings on the surface 0.29 eV (31%) too low and the 3 recombinations 0.28 eV (22%) too high. In rev-vdW-DF2, 29 differences between them of over 0.2 eV (0.87 on average) were 58% off, and 86% had the right sign. So rev-vdW-DF2 missed our pass mark (0.2 eV and 25%, with differences under 50% off and 85% right in sign). RPBE met it. Trends between faces are barely tested. No measured case had a halogen, a precursor or a large ligand, or was on Mo or a silicide.", "A random 162 steps were searched again on PET-MAD alone, about three times as hard and from another seed. In rev-vdW-DF2 its top was over 0.1 eV lower (about 14% of a typical barrier) in 24, and that much higher in 11. Only 10 of the lower ones were converged saddles that lead to the products, and those were at most 0.5 eV lower.", "As a test of the program alone, VASP made r²SCAN+rVV10 single points on the same structures for 1099 steps of smaller fragments without spin. Its barriers differed from our DFT code's by a mean 0.004 eV (0.6% of their mean size), and by at most 0.03."], "outcome": "The top is a saddle that was converged on DFT's forces, with a negative curvature along its mode. DFT relaxations from its two sides gave the structures before and after it. Those could stop at 0.05 eV/Å, so either may be a shelf and no true minimum.", "top_above_the_reactants_eV": {"rev-vdW-DF2": 0.6, "r²SCAN+rVV10": 0.64, "optB88-vdW": 0.6, "RPBE": 0.55, "range": "0.09 eV, 15% of their mean size (0.04 eV without RPBE)"}, "reaction_energy_eV": {"rev-vdW-DF2": 0.3, "r²SCAN+rVV10": 0.35, "optB88-vdW": 0.31, "RPBE": 0.21, "range": "0.14 eV, 48% of their mean size (0.05 eV without RPBE)", "signs": "agree"}, "rates": {"about": "By transition-state theory, at kT/h over the highest in free energy of the top and the two sides, with no tunnelling, diffusion or count of equivalent paths. Where two fragments meet, a constant is per site, and is to be multiplied by both coverages. The adsorbate's atoms vibrate harmonically on a rigid slab, with imaginary modes and those under 50 cm⁻¹ raised to that, which understates the entropy of what is loosely bound.", "°C": [200, 300, 400], "forward": {"rev-vdW-DF2_zero_point_change_to_the_top_eV": -0.06, "rev-vdW-DF2_prefactor_over_the_top_at_300_°C_per_s": "2.0e+13", "log10_rate_constant_per_s": {"rev-vdW-DF2": [7.5, 8.6, 9.3], "r²SCAN+rVV10": [7.0, 8.2, 9.0], "optB88-vdW": [7.5, 8.6, 9.3], "RPBE": [8.0, 8.9, 9.6], "range": [1.0, 0.7, 0.6], "range_without_RPBE": [0.5, 0.4, 0.3]}}, "backward": {"rev-vdW-DF2_zero_point_change_to_the_top_eV": -0.02, "rev-vdW-DF2_prefactor_over_the_top_at_300_°C_per_s": "5.8e+12", "log10_rate_constant_per_s": {"rev-vdW-DF2": [9.8, 10.3, 10.7], "r²SCAN+rVV10": [9.9, 10.4, 10.8], "optB88-vdW": [9.9, 10.4, 10.8], "RPBE": [9.3, 9.9, 10.3], "range": [0.6, 0.5, 0.5], "range_without_RPBE": [0.1, 0.1, 0.1]}}}, "in_rev-vdW-DF2": {"apart": {"SiBr2N(CH3)2*": "N to 1 Si; Si to 1 Mo and 1 Si; Br to 1 Mo", "SiBr2*": "Br to 1 Mo; Si to 1 Mo and 1 Si", "N(CH3)2*": "N to 1 Mo and 1 Si"}, "along_the_path": {"before": {"eV_against_the_top_on_the_structures_mesh": -0.59, "parting_N5–Si10_Å": 1.91, "bonded": "N to 1 Si; Si to 1 Mo and 1 Si; Br to 1 Mo"}, "top": {"eV_against_the_top_on_the_structures_mesh": 0.0, "parting_N5–Si10_Å": 2.77, "bonded": "N to 1 Si; Si to 2 Mo and 1 Si; Br to 1 Mo"}, "after": {"eV_against_the_top_on_the_structures_mesh": -0.09, "parting_N5–Si10_Å": 3.44, "bonded": "N to 1 Si; Si to 1 Mo and 1 Si; Br to 1 Mo"}}, "at_the_top": {"bonds_to_the_slab_Å": {"N5–Si(s)": [1.8], "Si10–Mo(s)": [2.43, 3.11], "Si10–Si(s)": [2.52], "Br11–Mo(s)": [2.81]}, "own_bonds_Å": {"C1–N5": 1.46, "N5–C6": 1.46, "Si10–Br11": 2.37, "Si10–Br12": 2.27}, "bader_charge_e": -0.88, "bader_charges_e": {"C1": 0.33, "N5": -1.37, "C6": 0.32, "Si10": 1.01, "Br11": -0.56, "Br12": -0.63}, "work_function_eV": {"clean": 4.7, "with_it": 4.62}, "d_band_centre_of_the_bonded_atoms_when_clean_eV": -0.28, "largest_move_of_a_slab_atom_Å": 0.19, "wavenumbers_cm-1": "117i 34 44 65 80 85 105 118 145 147 223 251 274 287 321 328 434 515 916 1028 1063 1109 1137 1214 1376 1399 1405 1419 1426 1442 2836 2852 2916 2942 2963 2999", "structure_Å": "C1 0.00 0.00 2.49; H2 -0.82 0.58 2.04; H3 -0.17 -0.06 3.58; H4 0.95 0.55 2.31; N5 0.04 -1.34 1.92; C6 1.06 -2.17 2.57; H7 2.07 -1.74 2.44; H8 0.85 -2.25 3.66; H9 1.05 -3.19 2.15; Si10 -2.67 -1.84 1.65; Br11 -1.92 -4.00 2.26; Br12 -3.48 -1.12 3.64; Si(s) -0.16 -1.58 0.15; Mo(s) -1.73 -3.84 -0.54; Mo(s) -2.55 -0.78 -0.53; Si(s) -4.19 -2.97 -0.01"}}, "run_times": ["a search for a fragment's poses with the learned potential PET-MAD (84 atoms): 596 s on 16 vCPUs (AMD EPYC).", "a search for a step's saddles with the learned potential PET-MAD (84 atoms): 902 s on 16 vCPUs (Intel Xeon).", "rev-vdW-DF2 search for a saddle and its ends in our DFT code, with the learned potential PET-MAD choosing the steps (84 atoms): 586 s on 16 vCPUs (AMD EPYC).", "rev-vdW-DF2 relaxation of a slab in our DFT code (72 atoms): 31 s on 16 vCPUs (AMD EPYC).", "rev-vdW-DF2 single point on a slab in our DFT code, with a search for lower electronic states, 3 runs (72 to 84 atoms): 15 to 2,189 s each on 16 vCPUs (AMD EPYC, Intel Xeon).", "r²SCAN+rVV10 single point on a slab in our DFT code, with a search for lower electronic states, 2 runs (72 to 84 atoms): 108 to 360 s each on 16 vCPUs (AMD EPYC, Intel Xeon).", "optB88-vdW single point on a slab in our DFT code, with a search for lower electronic states, 2 runs (72 to 84 atoms): 43 to 64 s each on 16 vCPUs (AMD EPYC).", "RPBE single point on a slab in our DFT code, with a search for lower electronic states, 2 runs (72 to 84 atoms): 35 to 57 s each on 16 vCPUs (AMD EPYC).", "searches for saddles and their ends with a learned potential, and not DFT (84 atoms): 10 s on one shared H100.", "rev-vdW-DF2 force constants of an adsorbate by finite differences in our DFT code, 2 runs (84 atoms): 516 to 656 s each on 16 vCPUs (AMD EPYC)."]}